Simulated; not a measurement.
{"formula": "Mg3SeS2", "space_group": "Immm", "property": "effective masses", "method": {"name": "r²SCAN without spin–orbit coupling or phonons, as the bare bands' conductivity masses, averaged over each edge's carriers at 300 K", "program": "The DFT code and BoltzTraP2 26.3.1", "known_error": "In our tests against HSE06 with spin–orbit coupling, r²SCAN's mean masses were 8% off for the electrons of 12 semiconductors and 13% off for the holes of nine, which were mostly too light."}, "notes": ["A carrier's mass is the harmonic mean over directions.", "The distance to the next band is the least at one k-point, among the states within 0.1 eV of the edge.", "Values are capped at 50 mₑ. A heavier mass is only rough, and the interpolation's noise can make it far too light.", "Coordinates of k are in the reciprocal axes of the conventional cell.", "The remaining notes are on the crystal's structure and ground state.", "The gap in r²SCAN is typically 20 to 30% too narrow, by our tests."], "caution": "Some of these results are doubtful; see the notes after them.", "values": {"electron_mass_mₑ": 0.34, "electron_masses_by_direction_mₑ": {"along b": 0.33, "along a": 0.35, "along c": 0.35}, "electron_density_of_states_mass_mₑ": 0.69, "effective_density_of_conduction_states_at_300_K_per_cm3": 1.4e+19, "conduction_bottom_at": "zone-boundary point k = (0.5, 0, 0.5)", "distance_to_the_next_conduction_band_eV": 1.52, "hole_mass_mₑ": 0.74, "hole_masses_by_direction_mₑ": {"along a": 0.29, "along b": 1.6, "along c": "over 50"}, "hole_density_of_states_mass_mₑ": 2.8, "effective_density_of_valence_states_at_300_K_per_cm3": 1.2e+20, "valence_top_at": "zone-boundary point k = (0, 0, 1)", "distance_to_the_next_valence_band_eV": 0.07}, "structure": {"cell": {"a": 3.74, "b": 5.301, "c": 11.234}, "sites": [["Mg", "2a", 0, 0, 0], ["Mg", "4i", 0, 0, 0.3255], ["Se", "2d", 0.5, 0, 0.5], ["S", "4j", 0.5, 0, 0.1666]], "relaxed_in": "r²SCAN", "starting_structure": "a calculated one from the Alexandria database"}, "ground_state": {"method": "r²SCAN", "program": "dft", "energy_above_hull_meV_per_atom": 15, "magnetic_order": "none"}, "notes_on_the_results": {"notes": ["The conduction band comes within 0.02 eV of its bottom at the zone-boundary point k = (0, 0, 1) too.", "Holes, whose edge lies at the zone-boundary point k = (0, 0, 1): 0.29 mₑ along a, 1.60 along b and over 67 along c, with a harmonic mean of 0.74. Their density-of-states mass, with all bands and valleys, is 2.80 mₑ. At the edge's own wavevector, the next band lies 0.68 eV lower. Among the states within 0.1 eV of the edge, that vertical distance falls to about 0.07 eV.", "With spin–orbit coupling the valence top is at Γ, so the holes' masses may differ from these."]}, "run_times": {"this_property": ["r²SCAN single point with band energies, 7 runs (6 atoms, 72 k-points): from 2 s (bands at 1 k-point) to 15 s (bands at 254 k-points) on 4 vCPUs, summing to 57 s.", "BoltzTraP2, band interpolation and Boltzmann transport (6 atoms, 4 bands, 637 irreducible k-points): 34 s on 4 vCPUs (Intel Xeon).", "Together these used 6.1 vCPU-minutes."]}}